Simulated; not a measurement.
{"formula": "SrMg7Al5", "space_group": "Imm2", "property": "relaxed structure and formation energy", "method": {"name": "r²SCAN", "program": "dft", "known_error": "On alloys and other crystals with few anions or none in our tests, it missed measured formation enthalpies by 0.05 eV per atom and volumes by 1.5% on average. Its competing phases and elements may have used any of our builds. Put on one zero, their energies agreed within 0.13 meV per atom in nine of ten, but about one magnetic run in fifty ended in another state."}, "notes": ["A learned potential took the relaxation's first steps, and DFT finished it. No distortion of lower symmetry was looked for, except any that an order of spins or orbitals brings, so the crystal may be unstable against one.", "The hull is built from a list of measured and predicted phases of these elements, in the same method. Most of those were relaxed by a learned potential and then loosely by DFT, which in a few left the potential's cell as it was.", "The states at the Fermi level are averaged over about 0.1 eV.", "A label such as Mg1 counts that element's sites, in the structure's order.", "The formation energy is relative to fcc Sr (ferromagnetic in r²SCAN, unlike the real metal; the moments lower that metal by about 8 meV per Sr atom), hcp Mg and fcc Al.", "Our list of phases has no other structure of this formula, so none was compared."], "structure": {"cell": {"a": 5.61, "b": 9.908, "c": 9.991}, "sites": [["Sr", "2a", 0, 0, 0], ["Mg", "2a", 0, 0, 0.3475], ["Mg", "2a", 0, 0, 0.6423], ["Mg", "2b", 0, 0.5, 0.2715], ["Mg", "4d", 0, 0.2877, 0.4955], ["Mg", "4d", 0, 0.3526, 0.9929], ["Al", "2b", 0, 0.5, 0.7169], ["Al", "8e", 0.2498, 0.2545, 0.7448]], "relaxed_in": "r²SCAN", "before_relaxation": {"source": "a calculated one from the Alexandria database", "space_group": "Imm2", "cell": {"a": 5.622, "b": 9.998, "c": 10.058}, "sites": [["Sr", "2a", 0, 0, 0], ["Mg", "2a", 0, 0, 0.3467], ["Mg", "2a", 0, 0, 0.6427], ["Mg", "2b", 0, 0.5, 0.2723], ["Mg", "4d", 0, 0.289, 0.4949], ["Mg", "4d", 0, 0.3524, 0.9927], ["Al", "2b", 0, 0.5, 0.7148], ["Al", "8e", 0.2498, 0.2541, 0.7444]]}}, "values": {"formation_energy_eV_per_atom": -0.082, "energy_above_hull_meV_per_atom": 21, "cohesive_energy_eV_per_atom": 2.52, "band_gap_eV": 0.0, "states_at_fermi_level_per_eV_per_atom": 0.37, "unenhanced_sommerfeld_coefficient_mJ_per_K2_per_mol_of_atoms": 0.86, "density_g_per_cm3": 2.35, "volume_Å3_per_atom": 21.36, "magnetic_order": "none", "dimensions_of_bonding": 3, "is_polar": true, "nearest_neighbours_Å": {"Al–Al": 2.8, "Mg–Al": 2.88, "Mg–Mg": 2.92, "Sr–Mg": 3.47}, "neighbours": {"Sr": "10 Mg at 3.47 to 3.62 Å and 10 Al (2 at 3.54, 4 at 3.72 and 4 at 3.85 Å)", "Mg1": "7 Mg (1 at 2.95, 2 at 3.21 and 4 at 3.48 Å), 6 Al (4 at 2.99 and 2 at 3.09 Å) and 1 Sr at 3.47 Å", "Mg2": "9 Mg at 2.95 to 3.50 Å, 4 Al at 3.06 Å and 1 Sr at 3.57 Å", "Mg3": "4 Al at 2.90 Å, 6 Mg (2 at 3.07, 2 at 3.09 and 2 at 3.14 Å) and 2 Sr at 3.62 Å [distorted icosahedron]", "Mg4": "5 Al (2 at 2.88, 2 at 2.90 and 1 at 3.05 Å), 5 Mg (1 at 3.07, 2 at 3.13 and 2 at 3.21 Å) and 2 Sr at 3.51 Å [distorted icosahedron]", "Mg5": "8 Mg at 2.92 to 3.50 Å, 5 Al (2 at 3.01, 2 at 3.07 and 1 at 3.12 Å) and 1 Sr at 3.49 Å", "Al1": "4 Al at 2.82 Å, 6 Mg (2 at 3.05, 2 at 3.09 and 2 at 3.12 Å) and 2 Sr at 3.54 Å [distorted icosahedron]", "Al2": "3 Al (1 at 2.80, 1 at 2.81 and 1 at 2.82 Å), 7 Mg at 2.88 to 3.07 Å and 2 Sr at 3.72 and 3.85 Å [icosahedron]"}, "lowest_mixture_of_other_formulas": [{"formula": "Mg", "share_of_atoms": 0.423}, {"formula": "SrAl4", "space_group": "I4/mmm", "share_of_atoms": 0.385, "formation_energy_eV_per_atom": -0.26, "structure_is_from": "the Materials Project"}, {"formula": "Mg3Al2", "space_group": "P4_132", "share_of_atoms": 0.192, "formation_energy_eV_per_atom": -0.018, "structure_is_from": "OQMD"}], "energy_above_that_mixture_meV_per_atom": 21}, "notes_on_the_results": {"notes": ["The relaxed crystal is itself among the listed phases, one from Alexandria.", "No moments survive from a start with parallel spins."]}, "run_times": {"relaxation_and_ground_state": ["The learned potential PET-MAD, first guess at the structure, which DFT may not use (13 atoms): 17 s on 4 vCPUs (AMD EPYC).", "r²SCAN single point, 2 runs (13 atoms): 12 s (144 k-points, light settings) and 25 s (32 k-points, spin-polarised) on 4 vCPUs (AMD EPYC).", "r²SCAN single point, 2 runs (13 atoms): 10 s (320 k-points) and 11 s (144 k-points, spin-polarised, light settings) on 16 vCPUs (AMD EPYC).", "r²SCAN relaxation (13 atoms, 160 k-points, 4 steps): 14 s on 16 vCPUs (AMD EPYC).", "r²SCAN single point with band energies (13 atoms, 160 k-points, bands at 136 k-points): 19 s on 16 vCPUs (AMD EPYC).", "Together these used 18 vCPU-minutes."]}}